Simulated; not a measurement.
{"title": "Cd dissolved in Ni₂Al₃", "series": ["Cd in intermetallic compounds, on a host atom's site", "Guests in Ni₂Al₃, on the Al site", "Guests in Ni₂Al₃, on the Ni site"], "method": "Plane-wave PAW DFT in our DFT code, in a neutral periodic cell of the ideal crystal, of fixed size, at 0 K, with no zero-point energy or spin–orbit coupling. The learned potential PET-MAD-S 1.6 proposed starting structures, and gives none of the values. r²SCAN relaxed them with quicker settings: a 2×2×2 k-mesh, a smearing of 0.2 eV, coarser grids, larger cores for a host's late metals, and plane waves that fade out around 390 eV. r²SCAN's energies are single points at those structures, on a 6×6×6 mesh (interpolated from a coarser one) with that cutoff at 510 eV and a search for lower electronic and magnetic states, and are extrapolated from a smearing of 0.1 eV to none. PBEsol, RPBE and optB86b-vdW gave single points on the coarse mesh, with spin only where r²SCAN has moments and with those structures stretched to each one's own lattice, and take r²SCAN's correction for the mesh.", "definitions": "A solution energy is that of putting one guest atom in the crystal, and is positive where that costs energy. The guest comes from hexagonal close-packed Cd. A removed host atom goes to a reservoir at either of two limits. Each is where the host meets that pure element (face-centred cubic Ni; face-centred cubic Al) or, if that comes first, where the other element's vacancies cost nothing. Each method has its own limits, which are named as in r²SCAN. These are outer bounds, which ignore antisites, the host's other compounds and any that the guest would form. A relaxation volume is by how much the defect would swell the crystal at a fixed shape (which the bulk modulus also assumes), from the cell's pressure. The strain energy is roughly what that swelling would take off the solution energy, and hasn't been taken off. A route's highest saddle includes the making of any vacancy, and so is its activation energy in equilibrium, along its easiest direction. Routes and sites that aren't listed aren't compared, and may be lower.", "known_errors": "These solution energies haven't been checked against measurements. In compounds, activation energies were on average 51% off the measured ones, and 9 of 10 were too high. That misses our mark for the values. In tests, a final mesh 1.6 times as dense moved 9 solution energies by 0.03 eV on average (0.9% of their size, and 0.06 eV at most). Cells of twice the size moved 15 solution energies by 0.05 eV on average (1.4% of their size, and 0.19 eV at most). VASP in our DFT code's place moved 9 solution energies by 0.01 eV on average (0.3% of their size, and 0.03 eV at most).", "doubts": ["Some of these results are doubtful; see the notes after them."], "host": {"name": "Ni₂Al₃", "structure": "Ni₂Al₃ type", "space_group": "P-3m1 (164)", "r²SCAN lattice constants, Å": [4.005, 4.005, 4.869], "r²SCAN bulk modulus, GPa": 145, "supercell": "90 sites, at least 11.96 Å from their images", "formation energy, eV per atom": {"r²SCAN": -0.64, "PBEsol": -0.62, "RPBE": -0.6, "optB86b-vdW": -0.62}, "r²SCAN mean Bader charges, e": {"Ni": -2.75, "Al": 1.83}, "r²SCAN chemical potentials, in eV from the pure elements'": {"Ni-rich": {"Ni": 0.0, "Al": -1.06}, "Al-rich": {"Ni": -1.6, "Al": 0.0}}}, "sites": {"on the Ni site": {"solution energy, eV": {"against pure Ni": {"r²SCAN": 2.62, "PBEsol": 2.49, "RPBE": 2.57, "optB86b-vdW": 2.55}, "Ni-rich": {"r²SCAN": 2.62, "PBEsol": 2.49, "RPBE": 2.57, "optB86b-vdW": 2.55}, "Al-rich": {"r²SCAN": 1.02, "PBEsol": 0.94, "RPBE": 1.08, "optB86b-vdW": 1.01}}, "agreement": "r²SCAN, PBEsol, RPBE and optB86b-vdW put its value against pure Ni from 2.49 to 2.62 eV, a spread of 5% of r²SCAN's value.", "in r²SCAN": {"guest's nearest atoms' distances, Å": {"Al": [2.52, 2.61, 2.61, 2.61, 2.61, 2.7, 2.7, 2.7], "Ni": [2.75, 2.75, 2.75]}, "guest's Bader charge, e": -1.55, "guest's Bader volume, Å³": 24.3, "guest's moment, μB": 0.0, "relaxation volume, Å³": 13.0, "those distances in the perfect crystal, Å": {"Al": [2.42, 2.42, 2.42, 2.42, 2.44, 2.52, 2.52, 2.52], "Ni": [2.72, 2.72, 2.72]}, "guest's distance from the site, Å": 0.08, "largest move of a host atom, Å": 0.21, "strain energy of the fixed cell, eV": 0.06, "atoms around the guest (x y z from it, Å)": "Al 0.00 0.00 2.52; Al -2.10 1.22 -0.96; Al 2.10 1.21 -0.96; Al 0.00 -2.43 -0.96; Al 0.00 0.00 -2.61; Al 0.00 2.51 0.98; Al -2.18 -1.26 0.98; Al 2.18 -1.26 0.98; Ni 0.00 2.31 -1.49; Ni -2.00 -1.15 -1.49; Ni 2.00 -1.15 -1.49"}}, "on the Al site": {"solution energy, eV": {"against pure Al": {"r²SCAN": 1.56, "PBEsol": 1.37, "RPBE": 1.46, "optB86b-vdW": 1.42}, "Ni-rich": {"r²SCAN": 0.49, "PBEsol": 0.34, "RPBE": 0.47, "optB86b-vdW": 0.39}, "Al-rich": {"r²SCAN": 1.56, "PBEsol": 1.37, "RPBE": 1.46, "optB86b-vdW": 1.42}}, "agreement": "r²SCAN, PBEsol, RPBE and optB86b-vdW put its value against pure Al from 1.37 to 1.56 eV, a spread of 12% of r²SCAN's value.", "in r²SCAN": {"guest's nearest atoms' distances, Å": {"Ni": [2.52, 2.56, 2.63, 2.63, 2.63], "Al": [2.73, 2.73, 2.73, 2.92, 2.92, 2.92]}, "guest's Bader charge, e": -0.2, "guest's Bader volume, Å³": 18.9, "guest's moment, μB": 0.0, "relaxation volume, Å³": 6.0, "those distances in the perfect crystal, Å": {"Ni": [2.42, 2.44, 2.52, 2.52, 2.52], "Al": [2.73, 2.73, 2.73, 2.88, 2.88, 2.88]}, "guest's distance from the site, Å": 0.07, "largest move of a host atom, Å": 0.14, "strain energy of the fixed cell, eV": 0.01, "atoms around the guest (x y z from it, Å)": "Ni 0.00 0.00 2.52; Ni 0.00 0.00 -2.56; Ni -2.06 1.19 -1.10; Ni 2.06 1.19 -1.10; Ni 0.00 -2.38 -1.10; Al -2.03 1.17 1.39; Al 0.00 -2.34 1.39; Al 2.03 1.17 1.39; Al 0.00 2.30 -1.80; Al -2.00 -1.15 -1.80; Al 2.00 -1.15 -1.80", "each Wyckoff site's energy over the lowest, with the quicker settings, eV": [["1a", 0.33], ["2d", 0.0]]}}}, "compared": {"Ni-rich": {"lowest of these sites": {"r²SCAN": "Al site", "PBEsol": "Al site", "RPBE": "Al site", "optB86b-vdW": "Al site"}, "each route's highest saddle over the guest on its lowest site, eV": {"by Ni vacancies": {"r²SCAN": 6.48, "PBEsol": 6.43, "RPBE": 5.9, "optB86b-vdW": 6.18}, "by Al vacancies": {"r²SCAN": 2.91, "PBEsol": 2.69, "RPBE": 2.43, "optB86b-vdW": 2.52}}, "lowest of these routes": {"r²SCAN": "by Al vacancies", "PBEsol": "by Al vacancies", "RPBE": "by Al vacancies", "optB86b-vdW": "by Al vacancies"}}, "Al-rich": {"lowest of these sites": {"r²SCAN": "Ni site", "PBEsol": "Ni site", "RPBE": "Ni site", "optB86b-vdW": "Ni site"}, "each route's highest saddle over the guest on its lowest site, eV": {"by Ni vacancies": {"r²SCAN": 2.75, "PBEsol": 2.72, "RPBE": 2.31, "optB86b-vdW": 2.47}, "by Al vacancies": {"r²SCAN": 4.5, "PBEsol": 4.16, "RPBE": 3.8, "optB86b-vdW": 3.96}}, "lowest of these routes": {"r²SCAN": "by Ni vacancies", "PBEsol": "by Ni vacancies", "RPBE": "by Ni vacancies", "optB86b-vdW": "by Ni vacancies"}}}, "notes_on_the_results": {"doubts": ["The route by Ni vacancies has doubts, which its own record lists.", "The route by Al vacancies has doubts, which its own record lists."]}, "run_times": ["r²SCAN relaxation of the perfect supercell, in our DFT code (90 atoms): 26 s on 16 vCPUs (AMD EPYC).", "r²SCAN single points at the full cutoff, on the fine mesh with a search for lower electronic states, and on the coarse mesh, in our DFT code, 3 runs (90 atoms): 25 to 30 s each on one H100.", "single points in PBEsol, RPBE, optB86b-vdW, in our DFT code, 3 runs (90 atoms): 9 to 13 s each on one H100.", "relaxations of a reference crystal or molecule in each functional, in our DFT code, 8 runs (1 to 5 atoms): 6 to 34 s each on 8 vCPUs (AMD EPYC, Intel Xeon).", "a search for single sites' forms with the learned potential PET-MAD-S 1.6, which only proposes structures, 2 runs (90 atoms): 53 to 76 s each on 4 vCPUs (AMD EPYC).", "r²SCAN relaxations of one site, in our DFT code, 2 runs (90 atoms): 40 to 66 s each on 8 vCPUs (AMD EPYC 9755)."]}